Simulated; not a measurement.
{"material": "AuCu on ZnO(000-1)", "family": "contacts to zinc oxide and gallium oxide", "design": {"semiconductor": "ZnO", "face": "(000-1)", "contact": "AuCu"}, "name": "AuCu on ZnO(000-1)", "semiconductor": "ZnO", "semiconductor_face": "(000-1)", "contact": "AuCu", "contact_structure": "relaxed from COD 9004223", "contact_space_group": "P4/mmm", "spin": "none, so any magnetic order is left out", "terminating_element": null, "segregated_element": null, "method": "Periodic cells of alternating semiconductor and contact, each with two interfaces and its own orientation of the contact, which takes the strain. The learned potential PET-MAD chose each cell's endings and arrangement. Our DFT code then relaxed all but the semiconductor's middle in r²SCAN (PAW, 480 eV). A barrier joins r²SCAN's Fermi level to the bulk's HSE06 band edges through the electrostatic potential in that middle, with spin–orbit coupling in the valence edge. It is the named face's, and the interface energy is the mean of that face's and the opposite one's. The interface energy is against the bulk semiconductor and the strained contact, whose strain energy is the learned potential's, at the chemical potentials given, which are in the middle of any range that is left free, and against the pure element for any added atoms. That with no reservoir has each cell at the potentials that favour it least, of those that the two crystals allow. A relaxation has settled once its forces are under 0.12 eV/Å and the next step promises under 0.03 eV, or once they are under 0.35 eV/Å and two steps have gained under 0.03 eV.", "check_against_measurements": {"summary": "This method failed its comparison with measurements on such contacts. Against published electron barriers of 28 contacts on ZnO and β-Ga₂O₃, it was 0.57 eV off (root mean square), and 0.28 eV too low on average. The difference between two contacts was 0.75 eV off, which is worse than the 0.25 eV of predicting none, as it makes barriers vary with the metal far more than measured ones do. Compounds and interface energies are unchecked. That comparison came before the search was made to favour stoichiometric faces, and a rerun of most of its cases was still worse than predicting none. The calculated gaps of ZnO and β-Ga₂O₃ are only 2.50 and 4.19 eV, against a measured 3.35 (as quoted in Allen's thesis, University of Canterbury, 2008) and 4.88 (as quoted by Mock et al., Physical Review B 96, 245205, 2017), so hole barriers are probably too low. So these values are this method's, and aren't known to be a real contact's.", "properties": {}}, "notes": ["on this polar face the barrier is rough, as the potential's slope in the semiconductor's middle is followed in a straight line to the face", "every interface is clean and at 0 K; the search lets the outer 3 to 4 Å of each crystal mix, which for a reactive metal can take up most or all of the contact, as that may be only 11 Å thick", "the search is short and can miss the lowest arrangement, and the barriers have no image lowering or band bending", "the k-mesh is shifted to leave out the zone's centre, so states at a band's very edge aren't sampled; a negative barrier means that the Fermi level lies in the band, and its size is rough", "VASP supplied the band edges' small steps from the k-mesh to the true extrema, and the spin–orbit shift", "in choosing the cells, any more or less O than a stoichiometric face has was priced at whichever end of the semiconductor's range of chemical potentials favours it least", "the search could add or remove outer atoms, so the element that meets the contact needn't be the one that usually ends this face"], "caution": "Some of these results are doubtful; see the notes after them.", "electron_barrier_eV": 0.33, "hole_barrier_eV": 2.17, "hse06_band_gap_eV": 2.5, "interface_energy_J_per_m2": 0.9, "interface_energy_with_no_reservoir_J_per_m2": 0.9, "values_are": "means over the cells", "cells_without_a_result": 0, "barrier_standard_error_eV": 0.16, "barrier_standard_error_is": "from the 0.27 eV by which such a contact's cells usually scatter", "chemical_potentials_against_the_elements_eV": {"Zn": -1.64, "O": -1.64, "Au": -0.06, "Cu": -0.06}, "cells": [{"contact_face": "(001)", "contact_strains_percent": [-1.8, -2.8], "area_angstrom2": 63.6, "formula": "Au32Cu31O63Zn63", "electron_barrier_eV": 0.4, "hole_barrier_eV": 2.1, "interface_energy_J_per_m2": 0.92, "rough_electron_barrier_at_the_opposite_face_eV": 0.39, "k_mesh": [6, 2, 1], "largest_force_eV_per_angstrom": 0.059, "relaxation_settled": true, "thickest_mixed_layer_angstrom": 0.0, "contact_atoms": 63, "contact_atoms_over_3.6_angstrom_from_the_semiconductors": 48, "structure_from_the_learned_potential": {"lattice_angstrom": [[4.858, 2.805, 0.0], [-8.097, 8.415, 0.0], [-5.094, 1.512, 38.376]], "species": ["Cu", "Cu", "Cu", "Cu", "Cu", "Cu", "Cu", "Cu", "Au", "Au", "Au", "Au", "Au", "Au", "Au", "Au", "Zn", "Zn", "Zn", "Zn", "Zn", "Zn", "Zn", "O", "O", "O", "O", "O", "O", "O", "Zn", "Zn", "Zn", "Zn", "Zn", "Zn", "Zn", "O", "O", "O", "O", "O", "O", "O", "Zn", "Zn", "Zn", "Zn", "Zn", "Zn", "Zn", "O", "O", "O", "O", "O", "O", "O", "Zn", "Zn", "Zn", "Zn", "Zn", "Zn", "Zn", "O", "O", "O", "O", "O", "O", "O", "Zn", "Zn", "Zn", "Zn", "Zn", "Zn", "Zn", "O", "O", "O", "O", "O", "O", "O", "Zn", "Zn", "Zn", "Zn", "Zn", "Zn", "Zn", "O", "O", "O", "O", "O", "O", "O", "Zn", "Zn", "Zn", "Zn", "Zn", "Zn", "Zn", "O", "O", "O", "O", "O", "O", "O", "Zn", "Zn", "Zn", "Zn", "Zn", "Zn", "Zn", "O", "O", "O", "O", "O", "O", "O", "Zn", "Zn", "Zn", "Zn", "Zn", "Zn", "Zn", "O", "O", "O", "O", "O", "O", "O", "Cu", "Cu", "Cu", "Cu", "Cu", "Cu", "Cu", "Au", "Au", "Au", "Au", "Au", "Au", "Au", "Au", "Cu", "Cu", "Cu", "Cu", "Cu", "Cu", "Cu", "Cu", "Au", "Au", "Au", "Au", "Au", "Au", "Au", "Au", "Cu", "Cu", "Cu", "Cu", "Cu", "Cu", "Cu", "Cu", "Au", "Au", "Au", "Au", "Au", "Au", "Au", "Au"], "cartesian_positions_angstrom": [[-0.2, 5.701, -14.892], [-1.618, 8.155, -14.894], [1.215, 3.24, -14.894], [-3.042, 10.611, -14.895], [-5.477, 9.191, -14.888], [-1.236, 1.84, -14.886], [-4.079, 6.728, -14.875], [-2.669, 4.281, -14.873], [-2.149, 6.208, -13.124], [-3.548, 8.657, -13.114], [-0.73, 3.773, -13.117], [3.141, 2.695, -13.095], [0.691, 1.331, -13.098], [-6.0, 7.28, -13.072], [1.705, 5.147, -13.067], [-4.589, 4.805, -13.044], [0.003, 5.628, -10.864], [-1.609, 8.416, -10.86], [1.609, 2.826, -10.809], [-3.234, 11.21, -10.797], [-4.87, 8.428, -10.749], [-1.622, 2.802, -10.741], [-3.244, 5.618, -10.716], [-1.602, 6.562, -10.126], [0.005, 3.765, -10.122], [-3.224, 9.352, -10.12], [3.242, 3.74, -10.114], [1.614, 0.953, -10.114], [-3.243, 3.744, -10.106], [-4.867, 6.554, -10.106], [-1.61, 6.555, -8.126], [0.003, 3.754, -8.123], [-3.231, 9.353, -8.121], [1.617, 0.946, -8.116], [3.241, 3.74, -8.116], [-4.864, 6.551, -8.11], [-3.241, 3.742, -8.11], [-3.234, 5.619, -7.526], [-1.614, 2.81, -7.524], [-4.857, 8.426, -7.522], [-3.236, 11.222, -7.518], [1.618, 2.815, -7.517], [-1.618, 8.418, -7.512], [-0.001, 5.617, -7.512], [-4.858, 8.418, -5.529], [-3.238, 5.613, -5.532], [-1.62, 8.417, -5.521], [-1.618, 2.808, -5.53], [-0.001, 5.613, -5.521], [0.0, 0.002, -5.526], [1.619, 2.808, -5.525], [1.62, 0.938, -4.914], [-4.856, 6.549, -4.915], [-3.239, 9.353, -4.912], [-3.237, 3.745, -4.915], [-1.62, 6.548, -4.911], [3.239, 3.744, -4.914], [-0.0, 3.743, -4.912], [1.619, 0.935, -2.929], [-4.858, 6.545, -2.929], [-3.239, 9.35, -2.929], [-3.239, 3.74, -2.929], [-1.619, 6.545, -2.929], [3.239, 3.74, -2.929], [0.0, 3.74, -2.929], [-4.858, 8.415, -2.296], [-3.239, 5.61, -2.296], [-1.619, 8.415, -2.296], [-1.619, 2.805, -2.296], [0.0, 5.61, -2.296], [0.0, 0.0, -2.296], [1.619, 2.805, -2.296], [-4.858, 8.415, -0.316], [-3.239, 5.61, -0.316], [-1.619, 8.415, -0.316], [-1.619, 2.805, -0.316], [0.0, 5.61, -0.316], [0.0, 0.0, -0.316], [1.619, 2.805, -0.316], [1.619, 0.935, 0.316], [-4.858, 6.545, 0.316], [-3.239, 9.35, 0.316], [-3.239, 3.74, 0.316], [-1.619, 6.545, 0.316], [3.239, 3.74, 0.316], [0.0, 3.74, 0.316], [1.619, 0.935, 2.296], [-4.858, 6.545, 2.296], [-3.239, 9.35, 2.296], [-3.239, 3.74, 2.296], [-1.619, 6.545, 2.296], [3.239, 3.74, 2.296], [0.0, 3.74, 2.296], [-4.858, 8.415, 2.929], [-3.239, 5.61, 2.929], [-1.619, 8.415, 2.929], [-1.619, 2.805, 2.929], [0.0, 5.61, 2.929], [0.0, 0.0, 2.929], [1.619, 2.805, 2.929], [-4.863, 8.414, 4.9], [-3.237, 5.597, 4.905], [-1.62, 8.406, 4.901], [-1.618, 2.802, 4.904], [0.005, 5.596, 4.911], [-0.008, 0.003, 4.905], [1.613, 2.812, 4.911], [1.615, 0.938, 5.525], [-4.857, 6.542, 5.515], [-3.239, 9.349, 5.515], [-3.236, 3.73, 5.547], [-1.616, 6.536, 5.524], [3.234, 3.743, 5.548], [-0.009, 3.732, 5.564], [-3.232, 9.344, 7.484], [-4.854, 6.545, 7.484], [-1.607, 6.527, 7.497], [1.616, 0.943, 7.498], [-3.225, 3.716, 7.525], [3.231, 3.753, 7.527], [-0.036, 3.712, 7.552], [-1.612, 8.406, 8.106], [-4.857, 8.417, 8.108], [-3.24, 5.604, 8.118], [4.858, 2.797, 8.122], [0.004, 5.597, 8.146], [1.615, 2.806, 8.145], [-1.64, 2.787, 8.25], [-3.243, 5.632, 10.074], [-1.58, 8.389, 10.065], [-4.851, 8.448, 10.068], [-3.21, 11.188, 10.078], [1.638, 2.827, 10.111], [0.038, 5.598, 10.112], [-1.674, 2.764, 10.268], [-1.607, 6.527, 10.684], [1.62, 0.939, 10.688], [-4.869, 6.574, 10.705], [-3.21, 9.309, 10.713], [-0.006, 3.726, 10.718], [3.271, 3.664, 10.816], [-3.28, 3.792, 10.817], [-5.252, 7.096, 12.529], [-2.924, 8.695, 12.529], [3.69, 2.813, 12.533], [-3.812, 4.579, 12.534], [-1.467, 6.166, 12.558], [1.36, 1.255, 12.56], [-0.016, 3.707, 12.605], [-4.808, 9.145, 14.312], [-7.235, 7.74, 14.316], [-3.378, 6.669, 14.323], [-0.948, 8.068, 14.329], [-1.956, 4.209, 14.361], [0.47, 5.611, 14.379], [-0.558, 1.787, 14.369], [1.871, 3.189, 14.385], [-5.31, 7.212, 16.144], [1.379, 1.231, 16.175], [-0.049, 3.7, 16.193], [-1.47, 6.161, 16.177], [-2.88, 8.607, 16.144], [3.807, 2.643, 16.163], [2.388, 5.107, 16.183], [-3.888, 4.755, 16.165], [-0.955, 8.087, 17.987], [-7.228, 7.727, 17.989], [-0.547, 1.768, 18.006], [-1.968, 4.23, 18.009], [-3.387, 6.684, 17.99], [-4.797, 9.131, 17.991], [1.882, 3.17, 18.004], [0.461, 5.632, 18.007], [-5.308, 7.206, 19.823], [1.377, 1.238, 19.826], [-0.042, 3.699, 19.828], [-1.464, 6.163, 19.825], [-2.877, 8.609, 19.822], [3.806, 2.642, 19.824], [2.386, 5.101, 19.826], [-3.894, 4.759, 19.825], [-0.957, 8.086, 21.662], [-7.231, 7.729, 21.663], [-0.547, 1.767, 21.659], [-1.963, 4.226, 21.654], [-3.382, 6.682, 21.656], [-4.799, 9.134, 21.655], [1.882, 3.175, 21.654], [0.463, 5.633, 21.655]]}, "structure_relaxed_in_r2scan": {"lattice_angstrom": [[4.858, 2.805, 0.0], [-8.097, 8.415, 0.0], [-5.09, 1.52, 38.371]], "species": ["Cu", "Cu", "Cu", "Cu", "Cu", "Cu", "Cu", "Cu", "Au", "Au", "Au", "Au", "Au", "Au", "Au", "Au", "Zn", "Zn", "Zn", "Zn", "Zn", "Zn", "Zn", "O", "O", "O", "O", "O", "O", "O", "Zn", "Zn", "Zn", "Zn", "Zn", "Zn", "Zn", "O", "O", "O", "O", "O", "O", "O", "Zn", "Zn", "Zn", "Zn", "Zn", "Zn", "Zn", "O", "O", "O", "O", "O", "O", "O", "Zn", "Zn", "Zn", "Zn", "Zn", "Zn", "Zn", "O", "O", "O", "O", "O", "O", "O", "Zn", "Zn", "Zn", "Zn", "Zn", "Zn", "Zn", "O", "O", "O", "O", "O", "O", "O", "Zn", "Zn", "Zn", "Zn", "Zn", "Zn", "Zn", "O", "O", "O", "O", "O", "O", "O", "Zn", "Zn", "Zn", "Zn", "Zn", "Zn", "Zn", "O", "O", "O", "O", "O", "O", "O", "Zn", "Zn", "Zn", "Zn", "Zn", "Zn", "Zn", "O", "O", "O", "O", "O", "O", "O", "Zn", "Zn", "Zn", "Zn", "Zn", "Zn", "Zn", "O", "O", "O", "O", "O", "O", "O", "Cu", "Cu", "Cu", "Cu", "Cu", "Cu", "Cu", "Au", "Au", "Au", "Au", "Au", "Au", "Au", "Au", "Cu", "Cu", "Cu", "Cu", "Cu", "Cu", "Cu", "Cu", "Au", "Au", "Au", "Au", "Au", "Au", "Au", "Au", "Cu", "Cu", "Cu", "Cu", "Cu", "Cu", "Cu", "Cu", "Au", "Au", "Au", "Au", "Au", "Au", "Au", "Au"], "cartesian_positions_angstrom": [[-0.194, 5.702, -14.897], [-1.613, 8.154, -14.904], [1.218, 3.232, -14.902], [-3.04, 10.607, -14.902], [-5.484, 9.182, -14.9], [-1.241, 1.829, -14.894], [-4.094, 6.718, -14.885], [-2.683, 4.268, -14.878], [-2.154, 6.205, -13.121], [-3.547, 8.646, -13.113], [-0.736, 3.775, -13.114], [3.144, 2.681, -13.081], [0.684, 1.335, -13.088], [-6.007, 7.279, -13.049], [1.706, 5.13, -13.039], [-4.596, 4.796, -13.016], [0.01, 5.63, -10.878], [-1.604, 8.422, -10.875], [1.617, 2.822, -10.832], [-3.233, 11.218, -10.822], [-4.864, 8.421, -10.775], [-1.623, 2.806, -10.767], [-3.246, 5.614, -10.748], [-1.602, 6.56, -10.133], [0.01, 3.761, -10.129], [-3.223, 9.357, -10.125], [3.244, 3.745, -10.109], [1.622, 0.949, -10.114], [-3.24, 3.746, -10.096], [-4.861, 6.551, -10.096], [-1.611, 6.554, -8.152], [0.003, 3.752, -8.148], [-3.231, 9.352, -8.147], [1.617, 0.945, -8.138], [3.241, 3.739, -8.135], [-4.864, 6.55, -8.125], [-3.242, 3.741, -8.125], [-3.233, 5.619, -7.514], [-1.613, 2.809, -7.513], [-4.857, 8.426, -7.512], [-3.236, 11.22, -7.508], [1.616, 2.814, -7.508], [-1.621, 8.416, -7.502], [-0.004, 5.615, -7.503], [-4.858, 8.419, -5.535], [-3.237, 5.614, -5.537], [-1.62, 8.416, -5.529], [-1.617, 2.807, -5.536], [-0.001, 5.612, -5.529], [0.001, 0.002, -5.533], [1.619, 2.808, -5.532], [1.62, 0.938, -4.904], [-4.857, 6.548, -4.905], [-3.239, 9.352, -4.903], [-3.237, 3.743, -4.906], [-1.62, 6.547, -4.902], [3.239, 3.743, -4.904], [-0.0, 3.742, -4.903], [1.619, 0.935, -2.929], [-4.858, 6.545, -2.929], [-3.239, 9.35, -2.929], [-3.239, 3.74, -2.929], [-1.619, 6.545, -2.929], [3.239, 3.74, -2.929], [0.0, 3.74, -2.929], [-4.858, 8.415, -2.296], [-3.239, 5.61, -2.296], [-1.619, 8.415, -2.296], [-1.619, 2.805, -2.296], [0.0, 5.61, -2.296], [0.0, 0.0, -2.296], [1.619, 2.805, -2.296], [-4.858, 8.415, -0.316], [-3.239, 5.61, -0.316], [-1.619, 8.415, -0.316], [-1.619, 2.805, -0.316], [0.0, 5.61, -0.316], [0.0, 0.0, -0.316], [1.619, 2.805, -0.316], [1.619, 0.935, 0.316], [-4.858, 6.545, 0.316], [-3.239, 9.35, 0.316], [-3.239, 3.74, 0.316], [-1.619, 6.545, 0.316], [3.239, 3.74, 0.316], [0.0, 3.74, 0.316], [1.619, 0.935, 2.296], [-4.858, 6.545, 2.296], [-3.239, 9.35, 2.296], [-3.239, 3.74, 2.296], [-1.619, 6.545, 2.296], [3.239, 3.74, 2.296], [0.0, 3.74, 2.296], [-4.858, 8.415, 2.929], [-3.239, 5.61, 2.929], [-1.619, 8.415, 2.929], [-1.619, 2.805, 2.929], [0.0, 5.61, 2.929], [0.0, 0.0, 2.929], [1.619, 2.805, 2.929], [-4.862, 8.414, 4.904], [-3.237, 5.597, 4.908], [-1.619, 8.406, 4.904], [-1.618, 2.802, 4.907], [0.007, 5.596, 4.914], [-0.007, 0.003, 4.908], [1.614, 2.812, 4.914], [1.615, 0.938, 5.524], [-4.856, 6.541, 5.514], [-3.238, 9.348, 5.514], [-3.235, 3.73, 5.548], [-1.616, 6.535, 5.523], [3.235, 3.743, 5.548], [-0.009, 3.731, 5.563], [-3.231, 9.343, 7.487], [-4.854, 6.545, 7.488], [-1.607, 6.526, 7.499], [1.614, 0.944, 7.5], [-3.224, 3.717, 7.532], [3.233, 3.754, 7.533], [-0.036, 3.712, 7.554], [-1.611, 8.403, 8.098], [-4.859, 8.418, 8.1], [-3.24, 5.605, 8.115], [4.859, 2.795, 8.118], [0.005, 5.595, 8.139], [1.615, 2.806, 8.14], [-1.639, 2.787, 8.25], [-3.243, 5.641, 10.083], [-1.575, 8.384, 10.07], [-4.853, 8.454, 10.073], [-3.204, 11.183, 10.086], [1.634, 2.828, 10.117], [0.036, 5.595, 10.117], [-1.675, 2.763, 10.288], [-1.604, 6.521, 10.68], [1.616, 0.945, 10.683], [-4.874, 6.582, 10.691], [-3.205, 9.3, 10.696], [-0.006, 3.726, 10.72], [3.276, 3.657, 10.802], [-3.284, 3.798, 10.802], [-5.259, 7.106, 12.529], [-2.926, 8.689, 12.53], [3.682, 2.821, 12.544], [-3.807, 4.57, 12.544], [-1.456, 6.143, 12.57], [1.353, 1.272, 12.569], [-0.015, 3.712, 12.624], [-4.809, 9.149, 14.298], [-7.237, 7.746, 14.299], [-3.378, 6.668, 14.306], [-0.947, 8.069, 14.313], [-1.956, 4.21, 14.365], [0.474, 5.613, 14.392], [-0.559, 1.791, 14.377], [1.872, 3.192, 14.395], [-5.31, 7.215, 16.13], [1.387, 1.219, 16.172], [-0.05, 3.7, 16.196], [-1.477, 6.172, 16.172], [-2.879, 8.605, 16.128], [3.812, 2.636, 16.157], [2.39, 5.109, 16.185], [-3.888, 4.763, 16.16], [-0.957, 8.09, 17.974], [-7.228, 7.722, 17.977], [-0.546, 1.765, 17.998], [-1.969, 4.233, 18.002], [-3.392, 6.686, 17.981], [-4.793, 9.13, 17.982], [1.883, 3.169, 17.994], [0.46, 5.634, 17.998], [-5.312, 7.207, 19.817], [1.377, 1.231, 19.818], [-0.042, 3.696, 19.819], [-1.464, 6.169, 19.819], [-2.873, 8.607, 19.816], [3.809, 2.644, 19.819], [2.387, 5.103, 19.819], [-3.898, 4.762, 19.82], [-0.959, 8.089, 21.663], [-7.231, 7.726, 21.663], [-0.546, 1.767, 21.649], [-1.963, 4.225, 21.641], [-3.383, 6.68, 21.648], [-4.798, 9.134, 21.644], [1.881, 3.175, 21.639], [0.459, 5.634, 21.642]]}}, {"contact_face": "(001)", "contact_strains_percent": [1.9, -4.9], "area_angstrom2": 72.7, "formula": "Au36Cu35O72Zn72", "electron_barrier_eV": 0.2, "hole_barrier_eV": 2.3, "interface_energy_J_per_m2": 0.94, "rough_electron_barrier_at_the_opposite_face_eV": 0.17, "k_mesh": [4, 2, 1], "largest_force_eV_per_angstrom": 0.078, "relaxation_settled": true, "thickest_mixed_layer_angstrom": 0.0, "contact_atoms": 71, "contact_atoms_over_3.6_angstrom_from_the_semiconductors": 54, "structure_from_the_learned_potential": {"lattice_angstrom": [[-3.239, 5.61, 0.0], [-8.097, -8.415, 0.0], [-2.526, -0.495, 38.239]], "species": ["Cu", "Cu", "Cu", "Cu", "Cu", "Cu", "Cu", "Cu", "Cu", "Au", "Au", "Au", "Au", "Au", "Au", "Au", "Au", "Au", "Zn", "Zn", "Zn", "Zn", "Zn", "Zn", "Zn", "Zn", "O", "O", "O", "O", "O", "O", "O", "O", "Zn", "Zn", "Zn", "Zn", "Zn", "Zn", "Zn", "Zn", "O", "O", "O", "O", "O", "O", "O", "O", "Zn", "Zn", "Zn", "Zn", "Zn", "Zn", "Zn", "Zn", "O", "O", "O", "O", "O", "O", "O", "O", "Zn", "Zn", "Zn", "Zn", "Zn", "Zn", "Zn", "Zn", "O", "O", "O", "O", "O", "O", "O", "O", "Zn", "Zn", "Zn", "Zn", "Zn", "Zn", "Zn", "Zn", "O", "O", "O", "O", "O", "O", "O", "O", "Zn", "Zn", "Zn", "Zn", "Zn", "Zn", "Zn", "Zn", "O", "O", "O", "O", "O", "O", "O", "O", "Zn", "Zn", "Zn", "Zn", "Zn", "Zn", "Zn", "Zn", "O", "O", "O", "O", "O", "O", "O", "O", "Zn", "Zn", "Zn", "Zn", "Zn", "Zn", "Zn", "Zn", "O", "O", "O", "O", "O", "O", "O", "O", "Zn", "Zn", "Zn", "Zn", "Zn", "Zn", "Zn", "Zn", "O", "O", "O", "O", "O", "O", "O", "O", "Cu", "Cu", "Cu", "Cu", "Cu", "Cu", "Cu", "Cu", "Au", "Au", "Au", "Au", "Au", "Au", "Au", "Au", "Au", "Cu", "Cu", "Cu", "Cu", "Cu", "Cu", "Cu", "Cu", "Cu", "Au", "Au", "Au", "Au", "Au", "Au", "Au", "Au", "Au", "Cu", "Cu", "Cu", "Cu", "Cu", "Cu", "Cu", "Cu", "Cu", "Au", "Au", "Au", "Au", "Au", "Au", "Au", "Au", "Au"], "cartesian_positions_angstrom": [[-9.589, -5.602, -14.87], [-8.147, -3.108, -14.867], [-2.927, 0.316, -14.866], [-6.697, -0.612, -14.861], [-4.358, -2.183, -14.859], [-5.244, 1.88, -14.852], [-5.787, -4.683, -14.853], [-3.796, 4.362, -14.846], [-7.216, -7.178, -14.849], [-7.683, -5.157, -13.11], [-1.013, 0.785, -13.107], [-6.253, -2.671, -13.097], [-4.812, -0.177, -13.08], [-2.448, -1.69, -13.09], [-7.124, 1.427, -13.076], [-3.358, 2.32, -13.06], [-8.56, -1.083, -13.059], [-10.002, -3.593, -13.044], [-9.716, -5.586, -10.872], [-8.106, -2.798, -10.858], [-3.225, 0.02, -10.827], [-6.484, -0.008, -10.803], [-4.842, -2.793, -10.771], [-4.859, 2.798, -10.748], [-6.468, -5.6, -10.734], [0.001, 0.003, -10.72], [-8.108, -4.654, -10.129], [-6.484, -1.867, -10.123], [-1.627, 0.968, -10.123], [-4.857, 0.932, -10.117], [-3.233, 3.741, -10.11], [-9.709, -1.865, -10.106], [-3.238, -1.849, -10.111], [-4.851, -4.666, -10.105], [-8.103, -4.664, -8.13], [-6.481, -1.867, -8.126], [-1.623, 0.951, -8.123], [-4.858, 0.934, -8.12], [-3.234, 3.74, -8.114], [-9.71, -1.866, -8.11], [-3.238, -1.858, -8.111], [-4.853, -4.668, -8.107], [-0.004, 0.008, -7.526], [-6.481, -5.6, -7.524], [-4.858, 2.808, -7.521], [-4.858, -2.795, -7.519], [-6.475, 0.001, -7.517], [-3.235, 0.011, -7.516], [-8.094, -2.8, -7.514], [-9.712, -5.6, -7.513], [-8.097, -2.802, -5.523], [-6.477, 0.002, -5.525], [-4.858, 2.807, -5.528], [-6.48, -5.606, -5.53], [-4.859, -2.801, -5.526], [-3.238, 0.004, -5.524], [-9.716, -5.606, -5.522], [-0.002, 0.003, -5.532], [-9.718, -1.866, -4.916], [-4.859, -4.672, -4.915], [-3.238, -1.867, -4.914], [-8.096, -4.671, -4.911], [-6.477, -1.867, -4.912], [-4.858, 0.939, -4.913], [-3.24, 3.745, -4.914], [-1.618, 0.939, -4.912], [-9.716, -1.87, -2.929], [-4.858, -4.675, -2.929], [-3.239, -1.87, -2.929], [-8.097, -4.675, -2.929], [-6.478, -1.87, -2.929], [-4.858, 0.935, -2.929], [-3.239, 3.74, -2.929], [-1.619, 0.935, -2.929], [-8.097, -2.805, -2.296], [-6.478, 0.0, -2.296], [-4.858, 2.805, -2.296], [-6.478, -5.61, -2.296], [-4.858, -2.805, -2.296], [-3.239, 0.0, -2.296], [-9.716, -5.61, -2.296], [0.0, 0.0, -2.296], [-8.097, -2.805, -0.316], [-6.478, 0.0, -0.316], [-4.858, 2.805, -0.316], [-6.478, -5.61, -0.316], [-4.858, -2.805, -0.316], [-3.239, 0.0, -0.316], [-9.716, -5.61, -0.316], [0.0, 0.0, -0.316], [-9.716, -1.87, 0.316], [-4.858, -4.675, 0.316], [-3.239, -1.87, 0.316], [-8.097, -4.675, 0.316], [-6.478, -1.87, 0.316], [-4.858, 0.935, 0.316], [-3.239, 3.74, 0.316], [-1.619, 0.935, 0.316], [-9.716, -1.87, 2.296], [-4.858, -4.675, 2.296], [-3.239, -1.87, 2.296], [-8.097, -4.675, 2.296], [-6.478, -1.87, 2.296], [-4.858, 0.935, 2.296], [-3.239, 3.74, 2.296], [-1.619, 0.935, 2.296], [-8.097, -2.805, 2.929], [-6.478, 0.0, 2.929], [-4.858, 2.805, 2.929], [-6.478, -5.61, 2.929], [-4.858, -2.805, 2.929], [-3.239, 0.0, 2.929], [-9.716, -5.61, 2.929], [0.0, 0.0, 2.929], [-8.098, -2.808, 4.901], [-6.472, -0.002, 4.905], [-4.858, 2.798, 4.904], [-6.48, -5.609, 4.902], [-4.846, -2.804, 4.907], [-3.243, -0.012, 4.912], [-9.728, -5.613, 4.906], [-0.007, -0.006, 4.906], [-9.72, -1.872, 5.518], [-4.856, -4.677, 5.521], [-3.227, -1.877, 5.56], [-8.104, -4.679, 5.522], [-6.474, -1.875, 5.52], [-4.856, 0.934, 5.55], [-3.248, 3.737, 5.549], [-1.625, 0.932, 5.532], [-9.72, -1.869, 7.487], [-4.852, -4.676, 7.492], [-6.474, -1.887, 7.491], [-8.115, -4.685, 7.494], [-1.632, 0.933, 7.507], [-3.266, 3.731, 7.528], [-4.855, 0.938, 7.53], [-3.196, -1.894, 7.547], [-6.48, -5.605, 8.109], [-4.85, -2.808, 8.123], [-8.104, -2.81, 8.116], [-6.481, -0.017, 8.126], [-8.098, -8.409, 8.13], [-1.634, 2.803, 8.138], [-3.24, -0.012, 8.146], [-4.837, 2.779, 8.251], [-6.48, -5.568, 10.067], [-6.511, -0.053, 10.081], [-8.143, -2.831, 10.076], [-4.844, -2.789, 10.085], [-8.104, -8.361, 10.086], [-1.683, 2.812, 10.104], [-3.27, -0.013, 10.112], [-4.792, 2.746, 10.275], [-8.121, -4.699, 10.69], [-4.85, -4.665, 10.692], [-1.653, 0.943, 10.694], [-3.212, -1.894, 10.712], [-6.496, -1.931, 10.725], [-9.702, -1.828, 10.727], [-3.21, 3.816, 10.817], [-4.895, 0.841, 10.819], [-10.726, -3.819, 12.524], [-9.263, -1.237, 12.531], [-6.827, -2.559, 12.535], [-5.358, 0.008, 12.536], [-8.299, -5.128, 12.552], [-4.562, -4.283, 12.553], [-1.623, 0.674, 12.575], [-3.167, -1.65, 12.591], [-8.779, -3.166, 14.294], [-7.324, -0.636, 14.297], [-5.883, 1.876, 14.324], [-2.119, 2.741, 14.329], [-7.874, -7.223, 14.328], [-6.43, -4.703, 14.326], [-4.989, -2.185, 14.346], [-4.463, 4.31, 14.361], [-3.537, 0.312, 14.378], [-8.319, -5.177, 16.126], [-9.212, -1.122, 16.112], [-6.894, -2.676, 16.115], [-1.651, 0.758, 16.157], [-10.65, -3.623, 16.13], [-3.103, -1.747, 16.155], [-4.003, 2.314, 16.144], [-4.541, -4.23, 16.126], [-5.454, -0.169, 16.133], [-8.766, -3.144, 17.937], [-6.431, -4.701, 17.935], [-7.335, -0.65, 17.936], [-2.107, 2.781, 17.956], [-7.86, -7.192, 17.942], [-3.554, 0.285, 17.951], [-4.447, 4.339, 17.954], [-5.0, -2.208, 17.938], [-5.895, 1.842, 17.958], [-8.313, -5.165, 19.754], [-9.218, -1.115, 19.752], [-6.882, -2.674, 19.753], [-1.659, 0.756, 19.754], [-10.654, -3.606, 19.754], [-3.108, -1.739, 19.752], [-4.002, 2.312, 19.754], [-4.55, -4.233, 19.752], [-5.446, -0.185, 19.754], [-8.77, -3.142, 21.567], [-6.429, -4.695, 21.572], [-7.334, -0.648, 21.565], [-2.111, 2.78, 21.566], [-7.87, -7.19, 21.566], [-3.55, 0.288, 21.567], [-4.454, 4.339, 21.561], [-4.99, -2.203, 21.571], [-5.895, 1.845, 21.56]]}, "structure_relaxed_in_r2scan": {"lattice_angstrom": [[-3.239, 5.61, 0.0], [-8.097, -8.415, 0.0], [-2.552, -0.478, 38.243]], "species": ["Cu", "Cu", "Cu", "Cu", "Cu", "Cu", "Cu", "Cu", "Cu", "Au", "Au", "Au", "Au", "Au", "Au", "Au", "Au", "Au", "Zn", "Zn", "Zn", "Zn", "Zn", "Zn", "Zn", "Zn", "O", "O", "O", "O", "O", "O", "O", "O", "Zn", "Zn", "Zn", "Zn", "Zn", "Zn", "Zn", "Zn", "O", "O", "O", "O", "O", "O", "O", "O", "Zn", "Zn", "Zn", "Zn", "Zn", "Zn", "Zn", "Zn", "O", "O", "O", "O", "O", "O", "O", "O", "Zn", "Zn", "Zn", "Zn", "Zn", "Zn", "Zn", "Zn", "O", "O", "O", "O", "O", "O", "O", "O", "Zn", "Zn", "Zn", "Zn", "Zn", "Zn", "Zn", "Zn", "O", "O", "O", "O", "O", "O", "O", "O", "Zn", "Zn", "Zn", "Zn", "Zn", "Zn", "Zn", "Zn", "O", "O", "O", "O", "O", "O", "O", "O", "Zn", "Zn", "Zn", "Zn", "Zn", "Zn", "Zn", "Zn", "O", "O", "O", "O", "O", "O", "O", "O", "Zn", "Zn", "Zn", "Zn", "Zn", "Zn", "Zn", "Zn", "O", "O", "O", "O", "O", "O", "O", "O", "Zn", "Zn", "Zn", "Zn", "Zn", "Zn", "Zn", "Zn", "O", "O", "O", "O", "O", "O", "O", "O", "Cu", "Cu", "Cu", "Cu", "Cu", "Cu", "Cu", "Cu", "Au", "Au", "Au", "Au", "Au", "Au", "Au", "Au", "Au", "Cu", "Cu", "Cu", "Cu", "Cu", "Cu", "Cu", "Cu", "Cu", "Au", "Au", "Au", "Au", "Au", "Au", "Au", "Au", "Au", "Cu", "Cu", "Cu", "Cu", "Cu", "Cu", "Cu", "Cu", "Cu", "Au", "Au", "Au", "Au", "Au", "Au", "Au", "Au", "Au"], "cartesian_positions_angstrom": [[-9.577, -5.617, -14.89], [-8.14, -3.118, -14.886], [-2.903, 0.296, -14.886], [-6.678, -0.625, -14.88], [-4.328, -2.207, -14.879], [-5.211, 1.858, -14.867], [-5.745, -4.708, -14.87], [-3.752, 4.338, -14.86], [-7.166, -7.21, -14.863], [-7.66, -5.176, -13.13], [-0.985, 0.767, -13.124], [-6.235, -2.694, -13.113], [-4.792, -0.205, -13.08], [-2.419, -1.705, -13.098], [-7.092, 1.42, -13.062], [-3.333, 2.288, -13.035], [-8.526, -1.09, -13.028], [-9.971, -3.616, -13.01], [-9.734, -5.582, -10.872], [-8.119, -2.791, -10.864], [-3.245, 0.02, -10.835], [-6.495, -0.0, -10.82], [-4.859, -2.803, -10.788], [-4.868, 2.803, -10.765], [-6.48, -5.609, -10.748], [-0.006, 0.002, -10.745], [-8.118, -4.654, -10.136], [-6.494, -1.862, -10.131], [-1.64, 0.962, -10.131], [-4.872, 0.939, -10.114], [-3.251, 3.746, -10.099], [-9.725, -1.866, -10.094], [-3.255, -1.853, -10.117], [-4.869, -4.672, -10.098], [-8.107, -4.665, -8.147], [-6.485, -1.868, -8.145], [-1.627, 0.95, -8.142], [-4.863, 0.934, -8.132], [-3.24, 3.741, -8.12], [-9.715, -1.867, -8.114], [-3.242, -1.858, -8.13], [-4.857, -4.669, -8.117], [-0.011, 0.008, -7.514], [-6.487, -5.6, -7.514], [-4.866, 2.806, -7.512], [-4.863, -2.794, -7.513], [-6.48, -0.002, -7.508], [-3.239, 0.01, -7.51], [-8.097, -2.803, -7.506], [-9.716, -5.603, -7.507], [-8.098, -2.804, -5.526], [-6.48, -0.0, -5.527], [-4.862, 2.806, -5.529], [-6.482, -5.606, -5.531], [-4.861, -2.802, -5.53], [-3.24, 0.003, -5.529], [-9.718, -5.608, -5.527], [-0.005, 0.003, -5.531], [-9.72, -1.867, -4.91], [-4.861, -4.672, -4.91], [-3.241, -1.867, -4.908], [-8.099, -4.673, -4.905], [-6.48, -1.869, -4.906], [-4.86, 0.936, -4.908], [-3.242, 3.742, -4.909], [-1.622, 0.938, -4.906], [-9.716, -1.87, -2.929], [-4.858, -4.675, -2.929], [-3.239, -1.87, -2.929], [-8.097, -4.675, -2.929], [-6.478, -1.87, -2.929], [-4.858, 0.935, -2.929], [-3.239, 3.74, -2.929], [-1.619, 0.935, -2.929], [-8.097, -2.805, -2.296], [-6.478, 0.0, -2.296], [-4.858, 2.805, -2.296], [-6.478, -5.61, -2.296], [-4.858, -2.805, -2.296], [-3.239, 0.0, -2.296], [-9.716, -5.61, -2.296], [0.0, 0.0, -2.296], [-8.097, -2.805, -0.316], [-6.478, 0.0, -0.316], [-4.858, 2.805, -0.316], [-6.478, -5.61, -0.316], [-4.858, -2.805, -0.316], [-3.239, 0.0, -0.316], [-9.716, -5.61, -0.316], [0.0, 0.0, -0.316], [-9.716, -1.87, 0.316], [-4.858, -4.675, 0.316], [-3.239, -1.87, 0.316], [-8.097, -4.675, 0.316], [-6.478, -1.87, 0.316], [-4.858, 0.935, 0.316], [-3.239, 3.74, 0.316], [-1.619, 0.935, 0.316], [-9.716, -1.87, 2.296], [-4.858, -4.675, 2.296], [-3.239, -1.87, 2.296], [-8.097, -4.675, 2.296], [-6.478, -1.87, 2.296], [-4.858, 0.935, 2.296], [-3.239, 3.74, 2.296], [-1.619, 0.935, 2.296], [-8.097, -2.805, 2.929], [-6.478, 0.0, 2.929], [-4.858, 2.805, 2.929], [-6.478, -5.61, 2.929], [-4.858, -2.805, 2.929], [-3.239, 0.0, 2.929], [-9.716, -5.61, 2.929], [0.0, 0.0, 2.929], [-8.099, -2.809, 4.9], [-6.472, -0.003, 4.904], [-4.858, 2.796, 4.903], [-6.48, -5.61, 4.9], [-4.847, -2.804, 4.906], [-3.244, -0.012, 4.911], [-9.729, -5.613, 4.905], [-0.007, -0.006, 4.905], [-9.72, -1.873, 5.52], [-4.856, -4.678, 5.521], [-3.228, -1.879, 5.558], [-8.104, -4.68, 5.522], [-6.476, -1.876, 5.52], [-4.858, 0.932, 5.551], [-3.248, 3.737, 5.55], [-1.626, 0.931, 5.531], [-9.719, -1.866, 7.489], [-4.851, -4.675, 7.491], [-6.474, -1.888, 7.49], [-8.115, -4.686, 7.492], [-1.633, 0.933, 7.504], [-3.266, 3.734, 7.529], [-4.856, 0.936, 7.531], [-3.194, -1.896, 7.543], [-6.479, -5.602, 8.108], [-4.849, -2.807, 8.12], [-8.105, -2.813, 8.114], [-6.483, -0.021, 8.124], [-8.098, -8.406, 8.129], [-1.634, 2.802, 8.131], [-3.24, -0.016, 8.142], [-4.837, 2.777, 8.247], [-6.481, -5.56, 10.074], [-6.519, -0.058, 10.086], [-8.148, -2.834, 10.08], [-4.843, -2.786, 10.088], [-8.108, -8.353, 10.091], [-1.685, 2.811, 10.103], [-3.266, -0.018, 10.114], [-4.794, 2.743, 10.281], [-8.126, -4.704, 10.693], [-4.847, -4.659, 10.695], [-1.656, 0.944, 10.696], [-3.209, -1.896, 10.717], [-6.501, -1.939, 10.722], [-9.7, -1.82, 10.722], [-3.209, 3.822, 10.801], [-4.898, 0.832, 10.802], [-10.736, -3.832, 12.529], [-9.255, -1.231, 12.534], [-6.822, -2.576, 12.541], [-5.339, 0.015, 12.542], [-8.319, -5.164, 12.56], [-4.532, -4.258, 12.56], [-1.64, 0.666, 12.591], [-3.145, -1.642, 12.609], [-8.786, -3.173, 14.279], [-7.318, -0.631, 14.282], [-5.873, 1.884, 14.322], [-2.13, 2.734, 14.33], [-7.876, -7.227, 14.325], [-6.429, -4.704, 14.304], [-4.986, -2.182, 14.347], [-4.458, 4.312, 14.38], [-3.541, 0.31, 14.401], [-8.313, -5.18, 16.119], [-9.204, -1.122, 16.101], [-6.904, -2.681, 16.101], [-1.648, 0.765, 16.167], [-10.641, -3.622, 16.136], [-3.1, -1.759, 16.166], [-4.004, 2.315, 16.159], [-4.544, -4.233, 16.122], [-5.464, -0.171, 16.137], [-8.762, -3.145, 17.92], [-6.431, -4.704, 17.925], [-7.338, -0.653, 17.919], [-2.1, 2.784, 17.954], [-7.856, -7.192, 17.932], [-3.555, 0.281, 17.942], [-4.446, 4.338, 17.952], [-5.005, -2.214, 17.923], [-5.901, 1.833, 17.959], [-8.306, -5.153, 19.752], [-9.216, -1.127, 19.746], [-6.88, -2.668, 19.749], [-1.66, 0.757, 19.746], [-10.646, -3.608, 19.752], [-3.115, -1.744, 19.743], [-3.996, 2.306, 19.753], [-4.559, -4.25, 19.747], [-5.445, -0.193, 19.753], [-8.773, -3.146, 21.575], [-6.426, -4.697, 21.566], [-7.334, -0.656, 21.567], [-2.109, 2.778, 21.573], [-7.87, -7.188, 21.552], [-3.545, 0.284, 21.571], [-4.456, 4.334, 21.547], [-4.983, -2.209, 21.569], [-5.898, 1.836, 21.552]]}}, {"contact_face": "(001)", "contact_strains_percent": [-2.8, -6.5], "area_angstrom2": 45.4, "formula": "Au24Cu23O45Zn45", "electron_barrier_eV": 0.39, "hole_barrier_eV": 2.11, "interface_energy_J_per_m2": 0.84, "rough_electron_barrier_at_the_opposite_face_eV": 0.38, "k_mesh": [6, 4, 1], "largest_force_eV_per_angstrom": 0.076, "relaxation_settled": true, "thickest_mixed_layer_angstrom": 0.0, "contact_atoms": 47, "contact_atoms_over_3.6_angstrom_from_the_semiconductors": 36, "structure_from_the_learned_potential": {"lattice_angstrom": [[4.858, 2.805, 0.0], [-6.478, 5.61, 0.0], [0.671, -2.815, 38.873]], "species": ["Cu", "Cu", "Cu", "Cu", "Cu", "Cu", "Au", "Au", "Au", "Au", "Au", "Au", "Zn", "Zn", "Zn", "Zn", "Zn", "O", "O", "O", "O", "O", "Zn", "Zn", "Zn", "Zn", "Zn", "O", "O", "O", "O", "O", "Zn", "Zn", "Zn", "Zn", "Zn", "O", "O", "O", "O", "O", "Zn", "Zn", "Zn", "Zn", "Zn", "O", "O", "O", "O", "O", "Zn", "Zn", "Zn", "Zn", "Zn", "O", "O", "O", "O", "O", "Zn", "Zn", "Zn", "Zn", "Zn", "O", "O", "O", "O", "O", "Zn", "Zn", "Zn", "Zn", "Zn", "O", "O", "O", "O", "O", "Zn", "Zn", "Zn", "Zn", "Zn", "O", "O", "O", "O", "O", "Zn", "Zn", "Zn", "Zn", "Zn", "O", "O", "O", "O", "O", "Cu", "Cu", "Cu", "Cu", "Cu", "Au", "Au", "Au", "Au", "Au", "Au", "Cu", "Cu", "Cu", "Cu", "Cu", "Cu", "Au", "Au", "Au", "Au", "Au", "Au", "Cu", "Cu", "Cu", "Cu", "Cu", "Cu", "Au", "Au", "Au", "Au", "Au", "Au"], "cartesian_positions_angstrom": [[1.469, 2.794, -14.991], [-3.661, 6.056, -14.99], [0.114, 5.13, -14.99], [-1.257, 7.458, -14.984], [-2.332, 3.706, -14.982], [-0.999, 1.371, -14.976], [0.908, 0.914, -13.146], [-0.438, 3.242, -13.146], [-1.775, 5.58, -13.115], [-4.215, 4.196, -13.109], [3.337, 2.303, -13.079], [1.979, 4.65, -13.069], [1.623, 2.818, -10.86], [0.006, 5.602, -10.814], [-3.251, 5.63, -10.795], [-1.625, 8.411, -10.748], [-1.632, 2.815, -10.736], [0.013, 3.745, -10.123], [1.619, 0.96, -10.123], [-1.612, 6.543, -10.114], [3.234, 3.745, -10.107], [-3.247, 3.758, -10.11], [0.008, 3.746, -8.123], [1.621, 0.948, -8.123], [3.235, 3.743, -8.112], [-1.616, 6.546, -8.117], [-3.243, 3.75, -8.113], [-1.617, 2.814, -7.524], [0.004, 0.006, -7.524], [-3.24, 5.62, -7.518], [0.002, 5.613, -7.516], [1.619, 2.812, -7.511], [-3.24, 5.614, -5.526], [-1.619, 2.808, -5.531], [-0.0, 5.612, -5.524], [0.0, 0.003, -5.53], [1.619, 2.808, -5.521], [1.619, 0.938, -4.912], [-3.238, 3.744, -4.914], [-1.62, 6.549, -4.914], [3.24, 3.744, -4.914], [-0.001, 3.743, -4.912], [1.619, 0.935, -2.929], [-3.239, 3.74, -2.929], [-1.619, 6.545, -2.929], [3.239, 3.74, -2.929], [0.0, 3.74, -2.929], [-3.239, 5.61, -2.296], [-1.619, 2.805, -2.296], [0.0, 5.61, -2.296], [0.0, 0.0, -2.296], [1.619, 2.805, -2.296], [-3.239, 5.61, -0.316], [-1.619, 2.805, -0.316], [0.0, 5.61, -0.316], [0.0, 0.0, -0.316], [1.619, 2.805, -0.316], [1.619, 0.935, 0.316], [-3.239, 3.74, 0.316], [-1.619, 6.545, 0.316], [3.239, 3.74, 0.316], [0.0, 3.74, 0.316], [1.619, 0.935, 2.296], [-3.239, 3.74, 2.296], [-1.619, 6.545, 2.296], [3.239, 3.74, 2.296], [0.0, 3.74, 2.296], [-3.239, 5.61, 2.929], [-1.619, 2.805, 2.929], [0.0, 5.61, 2.929], [0.0, 0.0, 2.929], [1.619, 2.805, 2.929], [-3.244, 5.607, 4.905], [-1.617, 2.794, 4.908], [-0.002, 5.602, 4.905], [-0.005, 0.003, 4.908], [1.62, 2.802, 4.901], [1.617, 0.937, 5.538], [-3.238, 3.735, 5.521], [-1.621, 6.544, 5.52], [3.232, 3.733, 5.552], [0.003, 3.732, 5.538], [-1.617, 6.548, 7.492], [-3.23, 3.731, 7.493], [1.615, 0.947, 7.514], [0.014, 3.72, 7.513], [3.21, 3.716, 7.536], [0.001, 5.604, 8.11], [-3.238, 5.605, 8.111], [-1.615, 2.795, 8.132], [-0.001, -0.0, 8.132], [1.604, 2.79, 8.225], [0.004, 5.622, 10.066], [-3.217, 5.593, 10.067], [-1.581, 2.795, 10.094], [0.02, 0.022, 10.094], [1.578, 2.771, 10.234], [-3.224, 3.718, 10.682], [-1.622, 6.553, 10.685], [3.239, 3.729, 10.707], [-0.027, 3.777, 10.79], [-4.831, 6.487, 10.791], [-3.036, 3.3, 12.545], [-1.895, 6.931, 12.547], [-4.461, 5.729, 12.543], [-0.498, 4.47, 12.544], [3.228, 3.732, 12.597], [-0.034, 6.513, 14.388], [-2.463, 5.11, 14.39], [2.665, 1.847, 14.415], [1.323, 4.171, 14.416], [0.229, 0.44, 14.435], [-1.114, 2.765, 14.438], [0.78, 2.31, 16.296], [-0.574, 4.65, 16.296], [-1.919, 6.968, 16.312], [3.2, 3.707, 16.314], [-3.014, 3.255, 16.313], [-4.349, 5.579, 16.296], [0.237, 0.438, 18.195], [-1.113, 2.776, 18.196], [-2.463, 5.112, 18.201], [2.665, 1.839, 18.199], [1.315, 4.178, 18.199], [-0.034, 6.515, 18.199], [0.775, 2.307, 20.088], [-0.574, 4.646, 20.09], [-1.922, 6.983, 20.089], [3.205, 3.712, 20.089], [-3.004, 3.244, 20.09], [-4.354, 5.579, 20.091], [0.236, 0.435, 21.989], [-1.111, 2.772, 21.985], [-2.461, 5.112, 21.984], [2.666, 1.841, 21.981], [1.316, 4.18, 21.986], [-0.035, 6.515, 21.992]]}, "structure_relaxed_in_r2scan": {"lattice_angstrom": [[4.858, 2.805, 0.0], [-6.478, 5.61, 0.0], [0.674, -2.812, 38.881]], "species": ["Cu", "Cu", "Cu", "Cu", "Cu", "Cu", "Au", "Au", "Au", "Au", "Au", "Au", "Zn", "Zn", "Zn", "Zn", "Zn", "O", "O", "O", "O", "O", "Zn", "Zn", "Zn", "Zn", "Zn", "O", "O", "O", "O", "O", "Zn", "Zn", "Zn", "Zn", "Zn", "O", "O", "O", "O", "O", "Zn", "Zn", "Zn", "Zn", "Zn", "O", "O", "O", "O", "O", "Zn", "Zn", "Zn", "Zn", "Zn", "O", "O", "O", "O", "O", "Zn", "Zn", "Zn", "Zn", "Zn", "O", "O", "O", "O", "O", "Zn", "Zn", "Zn", "Zn", "Zn", "O", "O", "O", "O", "O", "Zn", "Zn", "Zn", "Zn", "Zn", "O", "O", "O", "O", "O", "Zn", "Zn", "Zn", "Zn", "Zn", "O", "O", "O", "O", "O", "Cu", "Cu", "Cu", "Cu", "Cu", "Au", "Au", "Au", "Au", "Au", "Au", "Cu", "Cu", "Cu", "Cu", "Cu", "Cu", "Au", "Au", "Au", "Au", "Au", "Au", "Cu", "Cu", "Cu", "Cu", "Cu", "Cu", "Au", "Au", "Au", "Au", "Au", "Au"], "cartesian_positions_angstrom": [[1.47, 2.792, -14.996], [-3.664, 6.054, -14.996], [0.117, 5.13, -14.996], [-1.258, 7.458, -14.99], [-2.34, 3.699, -14.992], [-1.008, 1.364, -14.986], [0.901, 0.915, -13.14], [-0.447, 3.239, -13.143], [-1.774, 5.576, -13.11], [-4.218, 4.197, -13.1], [3.332, 2.295, -13.053], [1.968, 4.642, -13.045], [1.63, 2.819, -10.876], [0.01, 5.608, -10.836], [-3.241, 5.625, -10.82], [-1.622, 8.414, -10.77], [-1.628, 2.806, -10.76], [0.014, 3.746, -10.13], [1.628, 0.954, -10.127], [-1.608, 6.545, -10.113], [3.239, 3.742, -10.096], [-3.24, 3.754, -10.11], [0.008, 3.744, -8.149], [1.622, 0.946, -8.147], [3.235, 3.74, -8.126], [-1.615, 6.543, -8.137], [-3.243, 3.748, -8.135], [-1.616, 2.814, -7.514], [0.006, 0.003, -7.513], [-3.24, 5.619, -7.508], [0.002, 5.61, -7.506], [1.617, 2.808, -7.501], [-3.239, 5.613, -5.533], [-1.619, 2.809, -5.537], [0.0, 5.611, -5.532], [0.002, 0.002, -5.536], [1.618, 2.807, -5.528], [1.619, 0.937, -4.902], [-3.238, 3.743, -4.904], [-1.619, 6.548, -4.904], [3.24, 3.743, -4.905], [-0.001, 3.742, -4.902], [1.619, 0.935, -2.929], [-3.239, 3.74, -2.929], [-1.619, 6.545, -2.929], [3.239, 3.74, -2.929], [0.0, 3.74, -2.929], [-3.239, 5.61, -2.296], [-1.619, 2.805, -2.296], [0.0, 5.61, -2.296], [0.0, 0.0, -2.296], [1.619, 2.805, -2.296], [-3.239, 5.61, -0.316], [-1.619, 2.805, -0.316], [0.0, 5.61, -0.316], [0.0, 0.0, -0.316], [1.619, 2.805, -0.316], [1.619, 0.935, 0.316], [-3.239, 3.74, 0.316], [-1.619, 6.545, 0.316], [3.239, 3.74, 0.316], [0.0, 3.74, 0.316], [1.619, 0.935, 2.296], [-3.239, 3.74, 2.296], [-1.619, 6.545, 2.296], [3.239, 3.74, 2.296], [0.0, 3.74, 2.296], [-3.239, 5.61, 2.929], [-1.619, 2.805, 2.929], [0.0, 5.61, 2.929], [0.0, 0.0, 2.929], [1.619, 2.805, 2.929], [-3.244, 5.608, 4.908], [-1.616, 2.795, 4.911], [-0.001, 5.602, 4.908], [-0.004, 0.004, 4.911], [1.62, 2.803, 4.904], [1.617, 0.937, 5.537], [-3.237, 3.735, 5.518], [-1.62, 6.544, 5.518], [3.231, 3.733, 5.55], [0.003, 3.732, 5.537], [-1.618, 6.549, 7.494], [-3.23, 3.731, 7.494], [1.616, 0.95, 7.518], [0.016, 3.721, 7.518], [3.208, 3.717, 7.538], [-0.0, 5.606, 8.103], [-3.238, 5.604, 8.103], [-1.614, 2.795, 8.122], [-0.001, 0.002, 8.122], [1.604, 2.791, 8.224], [0.004, 5.63, 10.071], [-3.211, 5.591, 10.072], [-1.584, 2.795, 10.096], [0.016, 0.025, 10.096], [1.577, 2.772, 10.254], [-3.222, 3.716, 10.674], [-1.625, 6.56, 10.673], [3.238, 3.731, 10.704], [-0.033, 3.785, 10.773], [-4.827, 6.481, 10.774], [-3.031, 3.277, 12.549], [-1.9, 6.943, 12.55], [-4.467, 5.723, 12.542], [-0.497, 4.478, 12.544], [3.234, 3.728, 12.608], [-0.034, 6.514, 14.367], [-2.465, 5.112, 14.364], [2.663, 1.848, 14.41], [1.323, 4.173, 14.411], [0.232, 0.442, 14.435], [-1.111, 2.769, 14.437], [0.784, 2.311, 16.289], [-0.576, 4.656, 16.288], [-1.914, 6.957, 16.306], [3.198, 3.705, 16.31], [-3.019, 3.263, 16.309], [-4.343, 5.572, 16.29], [0.239, 0.437, 18.186], [-1.114, 2.775, 18.186], [-2.462, 5.111, 18.201], [2.667, 1.839, 18.194], [1.313, 4.178, 18.194], [-0.035, 6.514, 18.203], [0.773, 2.304, 20.089], [-0.571, 4.643, 20.092], [-1.921, 6.986, 20.095], [3.208, 3.713, 20.089], [-3.001, 3.241, 20.095], [-4.358, 5.577, 20.091], [0.236, 0.436, 21.998], [-1.11, 2.774, 21.993], [-2.462, 5.111, 21.986], [2.664, 1.838, 21.982], [1.316, 4.178, 21.989], [-0.035, 6.515, 21.999]]}}], "notes_on_the_results": {"notes": ["at electron barriers under 0.37 eV the Fermi level is inside r²SCAN's own conduction band, whose electrons may hold the barrier up"]}, "run_times": ["structure search with the learned potential PET-MAD, 5 runs (137 to 215 atoms): 736 to 1,233 s each on 16 vCPUs (AMD EPYC).", "r²SCAN relaxation in our DFT code, 3 runs (137 to 215 atoms): 241 to 528 s each on 16 vCPUs (AMD EPYC).", "r²SCAN single point in our DFT code (189 atoms): 1,281 s on 16 vCPUs (AMD EPYC).", "r²SCAN single point in our DFT code, 2 runs (137 to 215 atoms): 336 to 376 s each on 16 vCPUs (AMD EPYC)."]}